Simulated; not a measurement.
{"formula": "RbK2LiI4", "space_group": "Cmcm", "property": "Bader charges", "method": {"name": "r²SCAN+rVV10, with Bader's analysis of the density", "program": "our DFT code", "known_error": "In our tests on over 100 crystals, our DFT code's and VASP's mean charges of an element differed by 0.01 e in the median, and by about 0.3 e at most, in perchlorates, where our DFT code's match a calculation with all the electrons."}, "notes": ["A Bader charge is not an oxidation state: in a salt it's usually smaller, and in an alloy it also counts how the atoms share the space.", "Our own script averages the atoms' charges, and gives any maximum of the density on a bond between two like atoms of a non-metal or metalloid to those atoms.", "The values leave out spin–orbit coupling.", "The remaining notes are on the crystal's structure and ground state.", "The gap of a halide in r²SCAN+rVV10 is typically 25 to 35% too narrow, by our tests.", "With spin–orbit coupling a gap in r²SCAN+rVV10 is usually too narrow, so it needn't be nearer the real one than the gap without."], "values": {"mean_charges_e": {"Rb": 0.85, "K": 0.82, "Li": 0.89, "I": -0.85}, "mean_basin_volumes_Å3": {"Rb": 32.4, "K": 22.2, "Li": 4.2, "I": 62.6}}, "structure": {"cell": {"a": 4.836, "b": 16.134, "c": 17.065}, "sites": [["Rb", "4c", 0, 0.1078, 0.25], ["K", "8f", 0, 0.3647, 0.054], ["Li", "4c", 0, 0.8363, 0.25], ["I", "4a", 0, 0, 0], ["I", "4c", 0, 0.4308, 0.25], ["I", "8f", 0, 0.2721, 0.6272]], "relaxed_in": "r²SCAN+rVV10", "starting_structure": "a calculated one from the Alexandria database"}, "ground_state": {"method": "r²SCAN+rVV10", "program": "our DFT code", "energy_above_hull_meV_per_atom": 22, "magnetic_order": "none"}, "run_times": {"this_property": ["Our DFT code, r²SCAN+rVV10 single point with Bader charges (16 atoms, 80 k-points): 22 s on 16 vCPUs (Intel Xeon)."]}}